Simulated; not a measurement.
{"formula": "Cr5O2(PO4)2", "space_group": "P-1", "property": "magnetic ordering temperature, exchange couplings and magnons", "method": {"name": "r²SCAN+U (U = 1 eV on Cr) fit to collinear orders' energies, with a classical Monte Carlo", "program": "The DFT code and UppASD 6.0.2", "known_error": "On oxides and fluorides with a U it was mostly too low, and came within a quarter of the measured ordering temperature for 7 of 9 in our first test but only 1 of 11 in a second, where it gave 0.1 to 2 times the measured one, and it was far too high for a ferromagnetic iodide."}, "notes": ["The couplings are from the energies of collinear orders, with the relaxed crystal held. 26 runs were made, in cells of up to 34 atoms. The k-meshes have 24 to 48 points.", "The Curie–Weiss temperature is much rougher than an ordering temperature, and can have the wrong sign where couplings compete.", "A coupling's neighbours are the number of such pairs that an atom of its first site has, on average.", "With the same couplings, quantum spins S would have mean-field and Curie–Weiss temperatures (S + 1)/S times as large as these classical ones.", "With a U the couplings and magnons may still be too strong. Classical spins order too low, which can hide that in the temperature.", "An element's sites are numbered as they come in the structure.", "The remaining notes are on the crystal's structure and ground state.", "In our tests on oxides, the gap in r²SCAN with a U missed measured ones by 0.5 eV on average, and was about as often too wide as too narrow.", "r²SCAN+U can choose the wrong magnetic order, or give one to a crystal that really has none."], "caution": "Some of these results are doubtful; see the notes after them.", "values": {"neel_temperature_K": null, "mean_field_temperature_K": 614, "curie_weiss_temperature_K": -379, "model_keeps_the_order": true, "magnon_bandwidth_meV": 78, "fastest_magnon_speed_km_per_s": 7.8, "mean_spins_with_what_they_induce_μB": {"Cr1": 4.0, "Cr2": 4.0, "Cr3": 4.0}, "chief_couplings": [{"pair": "Cr1–Cr3", "distance_Å": 2.9, "neighbours": 2, "spins": "opposed", "J_meV": -93.0}, {"pair": "Cr1–Cr3", "distance_Å": 3.21, "neighbours": 2, "spins": "parallel", "J_meV": -1.7}, {"pair": "Cr1–Cr3", "distance_Å": 3.64, "neighbours": 2, "spins": "opposed", "J_meV": 2.0}, {"pair": "Cr3–Cr3", "distance_Å": 2.92, "neighbours": 1, "spins": "opposed", "J_meV": -26.3}, {"pair": "Cr3–Cr3", "distance_Å": 3.08, "neighbours": 1, "spins": "opposed", "J_meV": -34.5}, {"pair": "Cr3–Cr3", "distance_Å": 3.95, "neighbours": 1, "spins": "parallel", "J_meV": -2.8}, {"pair": "Cr2–Cr2", "distance_Å": 3.11, "neighbours": 1, "spins": "opposed", "J_meV": -6.8}, {"pair": "Cr1–Cr2", "distance_Å": 3.32, "neighbours": 2, "spins": "parallel", "J_meV": -1.7}, {"pair": "Cr1–Cr2", "distance_Å": 4.89, "neighbours": 2, "spins": "opposed", "J_meV": -0.6}, {"pair": "Cr2–Cr3", "distance_Å": 3.55, "neighbours": 1, "spins": "parallel", "J_meV": 6.4}, {"pair": "Cr2–Cr3", "distance_Å": 5.17, "neighbours": 1, "spins": "opposed", "J_meV": 1.2}]}, "structure": {"cell": {"a": 5.259, "b": 5.38, "c": 7.866, "alpha": 96.45, "beta": 90.85, "gamma": 109.64}, "sites": [["Cr", "1a", 0, 0, 0], ["Cr", "2i", 0.1158, 0.2546, 0.6316], ["Cr", "2i", 0.2885, 0.6343, 0.0418], ["P", "2i", 0.4468, 0.158, 0.2896], ["O", "2i", 0.0515, 0.3246, 0.8783], ["O", "2i", 0.1872, 0.1048, 0.3909], ["O", "2i", 0.3173, 0.6323, 0.6106], ["O", "2i", 0.3737, 0.2531, 0.1168], ["O", "2i", 0.4926, 0.0991, 0.7625]], "relaxed_in": "r²SCAN+U (U = 1 eV on Cr)", "starting_structure": "a calculated one from the Open Quantum Materials Database"}, "ground_state": {"method": "r²SCAN+U", "program": "dft", "energy_above_hull_meV_per_atom": 103, "magnetic_order": "antiferromagnetic"}, "notes_on_the_results": {"notes": ["They are fitted to E = −Σ J e·e over pairs of unit vectors, so a positive J favours parallel spins. There are 16 couplings, out to 5.2 Å, which take in those of longer bonds. Of the couplings, 5 are too small to tell from none, and taken as none. The fit misses the energies by 0.43 meV per spin, where those energies span 100 meV per spin.", "All of one atom's couplings add up to: Cr1 +176, Cr2 +10.9, Cr3 +152 meV. In such a sum each counts as positive where it favours this order. In the model, parallel spins lie 99 meV per spin above this order, with the structure held.", "This order isn't quite stable in the model, but cooling it in UppASD finds nothing that is lower by a thousandth of its energy.", "In a classical Monte Carlo (UppASD) it orders at 135 K, against 614 K in mean field. In one direction the order has next to no stiffness, so the Monte Carlo's figure depends much on the shape of the sample that was simulated, and isn't given as a value.", "The magnons are from linear spin-wave theory without anisotropy. The long waves' speed in the slowest direction couldn't be settled."]}, "run_times": {"this_property": ["r²SCAN+U single point, 26 runs (spin-polarised): from 6 s (17 atoms, 48 k-points) to 32 s (34 atoms, 36 k-points) on 16 vCPUs, summing to 6.5 min.", "UppASD, classical Heisenberg Monte Carlo temperature scan with the model's ground state and spin waves (10 spins and 36 couplings per cell, supercells of some thousands of spins): 38 s on 16 vCPUs (AMD EPYC).", "Together these used 1.9 vCPU-hours."]}}